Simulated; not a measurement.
{"material": "amorphous Si₈₆Na₁₄ oxide", "family": "silicate glasses and oxynitrides", "design": {"base": "Si", "second": "Na", "second_percent": 14, "third": null, "third_percent": 0, "fourth": null, "fourth_percent": 0, "nitrogen": 0}, "nominal_atomic_percent": {"Na": 5.02, "O": 64.16, "Si": 30.82}, "method": "One cell of this glass, which learned potentials quenched from the melt and DFT then relaxed. One cell's values scatter about the glass's. Springs kept the hot anions from pairing. So fast a quench leaves more disorder than a real glass has, and the composition may really crystallise or unmix. VASP then calculated the cells in r²SCAN+rVV10 at one k-point, without spin. A cell counts as relaxed if no force is over 0.15 eV/Å. A learned potential proposes how the ions follow a strain or a field, and directions in which it slides are pinned. That can leave one cell's modulus a fifth too high. The moduli are Voigt's averages, an upper bound. Neighbours are counted within 1.32 times the cation's usual distance to its three nearest anions, and their means are over the cations. The mean bond length averages each kind of bond's median. The formation energy is from the elements' crystals and molecules, whose runs had their own cutoff and k-meshes, with no correction. The electrons' responses are plain r²SCAN's. The spectrum is of independent electrons on a finer mesh, with the empty bands raised by HSE06's shift. Tauc's line is fitted where α is 30,000 to 200,000 per cm, and no gap is given where it ends well below the cells' lowest transitions. The index is at 633 nm, from ε∞ in a finite field, with that spectrum's dispersion.", "check_against_measurements": {"summary": "Against measurements on dense films and bulk glasses of oxides and oxynitrides, this method's mean error, and its root-mean-square error in a change, were: density 1% low and 5% (45 cases); Young's modulus 18% low and 21% (29 cases); index 1% high and 3% (34 cases); dielectric constant κ 3% low and 37% (76 cases); Tauc gap 13% low and 23% (31 cases, and 1 with no value). Over amorphous materials of all sorts, they were 1% high and 2% for 50 bond lengths, and 1% high and 13% for 53 coordination numbers. No formation energy or thermal conductivity was compared.", "properties": {"density": {"bar": "met", "least_change_taken_as_resolved": "12%"}, "Young's modulus": {"bar": "missed, with an error in a change of 21% (23% among films), against a bar of 11% and 64% for predicting no change", "least_change_taken_as_resolved": "26%"}, "refractive index": {"bar": "missed, with an error in a change of 4.1% among films, against a bar of 3.5% and 19% for predicting no change", "least_change_taken_as_resolved": "7%"}, "dielectric constant κ": {"bar": "missed, with an error in a change of 37% (45% among films), against a bar of 15% and 90% for predicting no change", "least_change_taken_as_resolved": "45%"}, "Tauc gap": {"bar": "missed, with an error in a change of 23%, against a bar of 9% and 39% for predicting no change", "least_change_taken_as_resolved": "26%"}, "mean bond length": {"bar": "missed, with an error in a change of 2.7% among films, against a bar of 2% and 22% for predicting no change", "least_change_taken_as_resolved": "4%"}, "mean coordination number": {"bar": "missed, with an error in a change of 13% (15% among films), against a bar of 10% and 69% for predicting no change", "least_change_taken_as_resolved": "17%"}}}, "atoms_in_the_cell": {"Na": 6, "O": 65, "Si": 31}, "density_g_per_cm3": 2.345, "youngs_modulus_gpa": 59.244, "mean_coordination": 4.135, "mean_bond_length_angstrom": 1.768, "formation_energy_ev_per_atom": -2.891, "bulk_modulus_gpa": 42.739, "shear_modulus_gpa": 23.343, "failures": [], "structure_from_the_learned_potential": {"cubic_cell_side_angstrom": 11.332, "positions_angstrom": {"Na": [[5.251, 2.447, 3.184], [8.753, 2.918, 3.768], [9.163, 5.861, 5.653], [0.028, 8.64, 7.721], [0.318, 1.36, 8.455], [7.177, 5.492, 2.79]], "O": [[3.23, 6.77, 1.928], [8.369, 3.781, 0.003], [1.314, 5.019, 2.286], [2.636, 10.714, 10.652], [3.447, 4.379, 0.78], [10.693, 7.07, 0.387], [11.005, 3.804, 4.015], [7.812, 9.846, 2.595], [9.116, 0.303, 0.947], [3.535, 2.905, 7.077], [1.206, 0.362, 4.041], [5.572, 7.255, 8.553], [10.26, 2.197, 10.66], [7.408, 4.461, 4.756], [9.481, 0.03, 9.6], [0.203, 0.077, 11.287], [5.319, 10.86, 0.972], [3.854, 10.344, 5.477], [6.661, 1.667, 0.006], [3.211, 2.018, 4.386], [10.479, 3.61, 1.555], [9.612, 7.784, 6.747], [6.02, 9.241, 4.418], [8.467, 1.041, 5.624], [0.702, 10.4, 8.829], [3.586, 9.348, 2.439], [7.905, 7.372, 3.724], [10.688, 4.772, 10.518], [3.08, 0.596, 2.117], [8.182, 9.711, 7.958], [1.837, 0.239, 6.596], [5.122, 0.057, 3.45], [9.624, 0.006, 3.49], [1.099, 8.226, 2.247], [6.091, 0.195, 5.917], [7.463, 0.843, 8.106], [0.819, 8.962, 11.086], [6.573, 2.741, 6.536], [10.799, 4.593, 6.514], [4.206, 3.852, 9.523], [2.08, 8.939, 6.527], [4.394, 8.907, 10.155], [1.773, 6.498, 6.64], [10.214, 9.361, 1.662], [4.311, 7.352, 6.22], [6.001, 5.372, 6.809], [4.576, 6.261, 10.729], [0.432, 6.643, 9.064], [3.672, 10.348, 8.097], [4.903, 0.285, 9.887], [0.244, 2.103, 5.898], [1.942, 4.046, 5.302], [2.173, 2.059, 9.237], [2.964, 7.094, 8.827], [8.424, 9.667, 5.237], [2.59, 7.66, 4.301], [6.938, 7.861, 6.499], [10.709, 10.965, 5.827], [7.168, 10.606, 10.315], [4.747, 3.92, 5.01], [1.35, 2.444, 2.462], [2.004, 4.588, 8.422], [7.119, 3.079, 2.23], [1.653, 6.002, 11.225], [5.924, 4.196, 0.174]], "Si": [[4.352, 7.388, 9.598], [6.237, 4.157, 5.75], [2.946, 3.245, 8.62], [3.87, 10.393, 9.692], [4.524, 4.635, 10.886], [2.849, 10.336, 6.749], [1.082, 10.393, 10.34], [9.955, 3.62, 0.016], [0.327, 3.745, 5.562], [7.121, 1.247, 6.584], [0.038, 8.419, 1.036], [2.731, 7.575, 5.901], [0.393, 3.734, 2.575], [8.331, 8.633, 6.757], [9.209, 10.521, 2.121], [1.778, 6.143, 8.235], [5.689, 6.945, 6.986], [7.029, 3.124, 0.659], [10.071, 0.633, 10.988], [2.636, 8.044, 2.736], [9.3, 11.1, 5.056], [5.296, 10.614, 4.864], [2.219, 1.358, 3.251], [4.253, 10.803, 2.177], [0.164, 6.16, 10.61], [7.494, 8.85, 3.861], [3.331, 3.246, 5.521], [2.424, 5.543, 1.233], [0.678, 0.596, 5.556], [8.045, 10.939, 8.993], [6.038, 0.228, 11.015]]}}, "structure_relaxed_by_dft": {"cubic_cell_side_angstrom": 11.32, "positions_angstrom": {"Na": [[5.222, 2.449, 3.185], [8.735, 2.915, 3.771], [9.185, 5.846, 5.634], [0.037, 8.62, 7.713], [0.309, 1.362, 8.455], [7.157, 5.49, 2.793]], "O": [[3.231, 6.769, 1.916], [8.362, 3.777, 0.015], [1.313, 5.026, 2.295], [2.642, 10.711, 10.639], [3.447, 4.365, 0.791], [10.683, 7.071, 0.384], [10.973, 3.834, 4.023], [7.795, 9.847, 2.588], [9.108, 0.318, 0.943], [3.526, 2.901, 7.075], [1.202, 0.337, 4.038], [5.567, 7.251, 8.547], [10.255, 2.201, 10.637], [7.405, 4.462, 4.751], [9.478, 0.025, 9.588], [0.211, 0.084, 11.271], [5.312, 10.856, 0.96], [3.836, 10.336, 5.463], [6.674, 1.662, 11.301], [3.206, 1.997, 4.397], [10.477, 3.608, 1.55], [9.618, 7.773, 6.719], [6.006, 9.227, 4.412], [8.45, 1.04, 5.622], [0.71, 10.39, 8.808], [3.589, 9.344, 2.44], [7.911, 7.37, 3.725], [10.667, 4.775, 10.496], [3.077, 0.602, 2.115], [8.185, 9.702, 7.935], [1.832, 0.248, 6.597], [5.126, 0.065, 3.445], [9.612, 0.013, 3.488], [1.101, 8.231, 2.245], [6.08, 0.181, 5.925], [7.457, 0.844, 8.107], [0.824, 8.961, 11.071], [6.552, 2.736, 6.528], [10.811, 4.592, 6.557], [4.208, 3.836, 9.518], [2.062, 8.927, 6.516], [4.39, 8.899, 10.154], [1.781, 6.479, 6.628], [10.2, 9.361, 1.656], [4.309, 7.36, 6.212], [5.976, 5.366, 6.801], [4.563, 6.246, 10.717], [0.43, 6.645, 9.049], [3.679, 10.311, 8.08], [4.911, 0.287, 9.856], [0.237, 2.103, 5.867], [1.937, 4.038, 5.285], [2.178, 2.034, 9.238], [2.958, 7.091, 8.816], [8.407, 9.658, 5.226], [2.592, 7.651, 4.291], [6.932, 7.855, 6.491], [10.691, 10.949, 5.832], [7.165, 10.577, 10.302], [4.738, 3.913, 5.002], [1.336, 2.447, 2.494], [2.012, 4.58, 8.434], [7.104, 3.044, 2.238], [1.651, 5.985, 11.21], [5.92, 4.184, 0.182]], "Si": [[4.344, 7.382, 9.592], [6.229, 4.154, 5.743], [2.944, 3.226, 8.622], [3.871, 10.384, 9.676], [4.521, 4.62, 10.88], [2.836, 10.325, 6.742], [1.089, 10.389, 10.323], [9.947, 3.62, 0.011], [0.321, 3.753, 5.567], [7.105, 1.244, 6.585], [0.039, 8.421, 1.033], [2.727, 7.567, 5.89], [0.387, 3.744, 2.588], [8.332, 8.618, 6.738], [9.194, 10.521, 2.116], [1.775, 6.13, 8.225], [5.683, 6.941, 6.979], [7.025, 3.11, 0.663], [10.067, 0.639, 10.973], [2.638, 8.043, 2.73], [9.287, 11.089, 5.053], [5.283, 10.602, 4.859], [2.211, 1.347, 3.256], [4.254, 10.799, 2.17], [0.163, 6.159, 10.594], [7.482, 8.846, 3.853], [3.324, 3.236, 5.518], [2.425, 5.536, 1.233], [0.672, 0.592, 5.552], [8.043, 10.92, 8.981], [6.04, 0.226, 10.992]]}}, "run_times": ["melt and quench on the learned potential PET-MAD-S 1.6, 3 runs (102 atoms): 3,943 to 4,663 s each on 4 vCPUs (AMD EPYC).", "r²SCAN+rVV10 relaxation in VASP, 6 runs (99 to 102 atoms): 394 to 1,297 s each on 16 vCPUs (AMD EPYC, Intel Xeon).", "r²SCAN response to a field in VASP, 4 runs (99 to 102 atoms): 701 to 1,603 s each on 16 vCPUs (AMD EPYC, Intel Xeon).", "r²SCAN+rVV10 force constants in VASP, 4 runs (99 to 102 atoms): 998 to 1,343 s each on 16 vCPUs (AMD EPYC, Intel Xeon).", "r²SCAN+rVV10 elastic constants in VASP, 6 runs (99 to 102 atoms): 1,619 to 3,071 s each on 16 vCPUs (AMD EPYC, Intel Xeon).", "HSE06 levels in VASP, 4 runs (99 to 102 atoms): 115 to 213 s each on 16 vCPUs (AMD EPYC).", "r²SCAN optical spectrum in VASP, 4 runs (99 to 102 atoms): 531 to 613 s each on 16 vCPUs (AMD EPYC, Intel Xeon).", "melt and quench on the learned potential PET-MAD-S 1.6 (with VASP's single points, to correct its pressure), 3 runs (99 atoms): 6,906 to 7,192 s each on 4 vCPUs (AMD EPYC).", "r²SCAN response to a field in VASP (again, by damped steps, as the Born charges had missed their sum rule) (99 atoms): 1,952 s on 16 vCPUs (Intel Xeon)."]}